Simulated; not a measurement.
{"material": "amorphous Sm₀.₉Ta₀.₁O₁.₆ on GaN", "family": "amorphous insulators on GaN and silicon carbide", "design": {"channel": "GaN", "host": "Sm", "guest": "Ta", "share": 0.1, "nitrogen": 0}, "what": "one periodic stack of amorphous Sm₀.₉Ta₀.₁O₁.₆ and GaN(0001), with two interfaces", "formula": "Ga120Sm36Ta4H18N120O73", "method": "Quenched from the melt with the learned potential PET-MAD, and partly relaxed in r²SCAN (our DFT code) with the channel's inner planes held. The barriers use this stack's line-up, HSE06 edges for the channel, and dielectric-dependent PBE0 edges for the vibrating glass. The channel is two mirrored halves, whose backs are capped with hydrogen and face each other across a gap.", "check_against_measurements": {"summary": "Barriers for holes were compared with 18 photoemission values from three groups, mostly of simple oxides on GaN. A change of insulator within one group's values was 0.63 eV off, against 1.03 eV for predicting no change, but among the metal oxides alone it was hardly better than predicting no change. Barriers for electrons failed the same check (1.6 eV off, no better than no change), and oxynitrides, the interface's own dipole and the other properties are unchecked.", "properties": {"barrier for holes": {"bar": "missed, with an error in a change of 0.63 eV, where 0.5 was allowed and predicting no change gives 1.03", "least_change_taken_as_resolved": "0.65 eV"}}, "failed": {"barrier for electrons": "an error in a change of 1.63 eV, against a bar of 0.50 and 1.60 for predicting no change"}}, "known_limit": "Against 12 measured cases on GaN and SiC, ten of this method's conduction edges were within about 0.8 eV, as often high as low. MgO's was about 3 eV too low, and that of an oxide of Al and Ti 1.5 eV too high. So a change in the barrier for electrons between insulators was no better than predicting none. Where our DFT code holds a lanthanide's 4f shell in the core, it uses pslibrary's PAW files with an added f projector. That projector was set by agreement with VASP, so a repeat in VASP isn't wholly independent.", "caveats": ["The learned potential treated Sm as Y. DFT has Sm with its 4f shell in the core, so the edges leave out any 4f levels.", "By our own rule, a cell is partly crystallised if its cations' strongest Bragg peak is over half a perfect crystal's. Glassy ones have 0.15 to 0.4 of it, and some lie between.", "The hybrid's gaps of these glasses can miss those of real films by about 2 eV either way. Silica's is 9.9 eV against a measured 8.9 (Afanas'ev and Stesmans, 2000), and MgO's barriers on GaN are 2.3 eV for holes and 0.1 for electrons, against a measured 1.2 and 2.8 (Supardan and colleagues, 2019)."], "quench_ps": 13.8, "partly_crystallised": false, "strongest_bragg_peak_of_the_cations": 0.332, "barriers_ev": {"electrons": 1.565, "holes": 0.638}, "r2scan_gap_at_one_k_point_ev": 2.36, "largest_force_left_ev_angstrom": 0.642, "structure_from_learned_potential": {"lattice_angstrom": [[9.567, 5.524, 0.0], [-9.567, 5.524, 0.0], [0.0, 0.0, 48.418]], "sites_fractional": [["Ga", 0.9954, 0.4946, 0.5793], ["Ga", 0.1651, 0.8342, 0.581], ["Ga", 0.0015, 0.9986, 0.5799], ["Ga", 0.1682, 0.3352, 0.5805], ["Ga", 0.3322, 0.6632, 0.5795], ["Ga", 0.3372, 0.1655, 0.5803], ["Ga", 0.4971, 0.4951, 0.58], ["Ga", 0.6661, 0.829, 0.57], ["Ga", 0.5005, 0.9975, 0.5805], ["Ga", 0.6666, 0.329, 0.5789], ["Ga", 0.8354, 0.6659, 0.5802], ["Ga", 0.8338, 0.1646, 0.5796], ["N", 0.1645, 0.6652, 0.567], ["N", 0.3342, 0.9972, 0.5669], ["N", 0.1688, 0.1665, 0.5671], ["N", 0.3346, 0.4991, 0.5658], ["N", 0.4989, 0.831, 0.5657], ["N", 0.5007, 0.3316, 0.5661], ["N", 0.6661, 0.6615, 0.5659], ["N", 0.8342, 0.9979, 0.5657], ["N", 0.6665, 0.1623, 0.566], ["N", 0.8316, 0.4989, 0.5661], ["N", 0.9988, 0.8319, 0.5661], ["N", 0.9998, 0.33, 0.5663], ["Ga", 0.1659, 0.6667, 0.5265], ["Ga", 0.333, 0.9996, 0.5264], ["Ga", 0.1677, 0.1673, 0.5265], ["Ga", 0.3333, 0.4996, 0.526], ["Ga", 0.4972, 0.8333, 0.5248], ["Ga", 0.4998, 0.3326, 0.526], ["Ga", 0.6666, 0.663, 0.5249], ["Ga", 0.8362, 0.0025, 0.5248], ["Ga", 0.6665, 0.1661, 0.526], ["Ga", 0.8333, 0.4997, 0.5259], ["Ga", 0.0002, 0.8331, 0.5261], ["Ga", 0.0007, 0.3334, 0.5261], ["N", 0.0, 0.5, 0.5126], ["N", 0.1667, 0.8333, 0.5126], ["N", 0.0, 0.0, 0.5126], ["N", 0.1667, 0.3333, 0.5126], ["N", 0.3333, 0.6667, 0.5126], ["N", 0.3333, 0.1667, 0.5126], ["N", 0.5, 0.5, 0.5126], ["N", 0.6667, 0.8333, 0.5126], ["N", 0.5, 0.0, 0.5126], ["N", 0.6667, 0.3333, 0.5126], ["N", 0.8333, 0.6667, 0.5126], ["N", 0.8333, 0.1667, 0.5126], ["Ga", 0.0, 0.5, 0.4722], ["Ga", 0.1667, 0.8333, 0.4722], ["Ga", 0.0, 0.0, 0.4722], ["Ga", 0.1667, 0.3333, 0.4722], ["Ga", 0.3333, 0.6667, 0.4722], ["Ga", 0.3333, 0.1667, 0.4722], ["Ga", 0.5, 0.5, 0.4722], ["Ga", 0.6667, 0.8333, 0.4722], ["Ga", 0.5, 0.0, 0.4722], ["Ga", 0.6667, 0.3333, 0.4722], ["Ga", 0.8333, 0.6667, 0.4722], ["Ga", 0.8333, 0.1667, 0.4722], ["N", 0.1667, 0.6667, 0.459], ["N", 0.3333, 1.0, 0.459], ["N", 0.1667, 0.1667, 0.459], ["N", 0.3333, 0.5, 0.459], ["N", 0.5, 0.8333, 0.459], ["N", 0.5, 0.3333, 0.459], ["N", 0.6667, 0.6667, 0.459], ["N", 0.8333, 1.0, 0.459], ["N", 0.6667, 0.1667, 0.459], ["N", 0.8333, 0.5, 0.459], ["N", 0.0, 0.8333, 0.459], ["N", 1.0, 0.3333, 0.459], ["Ga", 0.1667, 0.6667, 0.4186], ["Ga", 0.3333, 1.0, 0.4186], ["Ga", 0.1667, 0.1667, 0.4186], ["Ga", 0.3333, 0.5, 0.4186], ["Ga", 0.5, 0.8333, 0.4186], ["Ga", 0.5, 0.3333, 0.4186], ["Ga", 0.6667, 0.6667, 0.4186], ["Ga", 0.8333, 1.0, 0.4186], ["Ga", 0.6667, 0.1667, 0.4186], ["Ga", 0.8333, 0.5, 0.4186], ["Ga", 0.0, 0.8333, 0.4186], ["Ga", 1.0, 0.3333, 0.4186], ["N", 0.0, 0.5, 0.4053], ["N", 0.1667, 0.8333, 0.4053], ["N", 0.0, 0.0, 0.4053], ["N", 0.1667, 0.3333, 0.4053], ["N", 0.3333, 0.6667, 0.4053], ["N", 0.3333, 0.1667, 0.4053], ["N", 0.5, 0.5, 0.4053], ["N", 0.6667, 0.8333, 0.4053], ["N", 0.5, 0.0, 0.4053], ["N", 0.6667, 0.3333, 0.4053], ["N", 0.8333, 0.6667, 0.4053], ["N", 0.8333, 0.1667, 0.4053], ["Ga", 0.0, 0.5, 0.3649], ["Ga", 0.1667, 0.8333, 0.3649], ["Ga", 0.0, 0.0, 0.3649], ["Ga", 0.1667, 0.3333, 0.3649], ["Ga", 0.3333, 0.6667, 0.3649], ["Ga", 0.3333, 0.1667, 0.3649], ["Ga", 0.5, 0.5, 0.3649], ["Ga", 0.6667, 0.8333, 0.3649], ["Ga", 0.5, 0.0, 0.3649], ["Ga", 0.6667, 0.3333, 0.3649], ["Ga", 0.8333, 0.6667, 0.3649], ["Ga", 0.8333, 0.1667, 0.3649], ["N", 0.1667, 0.6667, 0.3517], ["N", 0.3333, 1.0, 0.3517], ["N", 0.1667, 0.1667, 0.3517], ["N", 0.3333, 0.5, 0.3517], ["N", 0.5, 0.8333, 0.3517], ["N", 0.5, 0.3333, 0.3517], ["N", 0.6667, 0.6667, 0.3517], ["N", 0.8333, 1.0, 0.3517], ["N", 0.6667, 0.1667, 0.3517], ["N", 0.8333, 0.5, 0.3517], ["N", 0.0, 0.8333, 0.3517], ["N", 1.0, 0.3333, 0.3517], ["H", 0.3333, 1.0, 0.3306], ["H", 0.1667, 0.1667, 0.3306], ["H", 0.3333, 0.5, 0.3306], ["H", 0.5, 0.8333, 0.3306], ["H", 0.6667, 0.6667, 0.3306], ["H", 0.6667, 0.1667, 0.3306], ["H", 0.8333, 0.5, 0.3306], ["H", 0.0, 0.8333, 0.3306], ["H", 1.0, 0.3333, 0.3306], ["Ga", 0.9941, 0.4936, 0.998], ["Ga", 0.1674, 0.8334, 0.9973], ["Ga", 0.9938, 0.9972, 0.9973], ["Ga", 0.1668, 0.3352, 0.0012], ["Ga", 0.3306, 0.6662, 0.9975], ["Ga", 0.3349, 0.1663, 0.9989], ["Ga", 0.4963, 0.4965, 0.0002], ["Ga", 0.6591, 0.8269, 0.0007], ["Ga", 0.5079, 0.0076, 0.9993], ["Ga", 0.6617, 0.3356, 0.0014], ["Ga", 0.8323, 0.6662, 0.007], ["Ga", 0.8354, 0.1655, 0.0013], ["N", 0.162, 0.6632, 0.0114], ["N", 0.3348, 0.0005, 0.0124], ["N", 0.1636, 0.1626, 0.0119], ["N", 0.3343, 0.504, 0.0132], ["N", 0.495, 0.8329, 0.0128], ["N", 0.4952, 0.332, 0.0144], ["N", 0.6636, 0.6624, 0.0141], ["N", 0.8289, 0.9935, 0.0134], ["N", 0.6705, 0.1728, 0.0139], ["N", 0.8327, 0.4996, 0.0137], ["N", 0.0005, 0.8347, 0.0121], ["N", 0.0001, 0.3333, 0.0141], ["Ga", 0.1664, 0.6661, 0.0523], ["Ga", 0.3339, 0.0004, 0.0528], ["Ga", 0.1665, 0.1659, 0.0528], ["Ga", 0.3335, 0.5013, 0.0534], ["Ga", 0.4983, 0.8331, 0.0531], ["Ga", 0.4988, 0.3327, 0.054], ["Ga", 0.6647, 0.6661, 0.0546], ["Ga", 0.8333, 0.9992, 0.0534], ["Ga", 0.6669, 0.1668, 0.0538], ["Ga", 0.8339, 0.4982, 0.0544], ["Ga", 0.0028, 0.8361, 0.0536], ["Ga", 0.0001, 0.3336, 0.0538], ["N", 0.0, 0.5, 0.0669], ["N", 0.1667, 0.8333, 0.0669], ["N", 0.0, 0.0, 0.0669], ["N", 0.1667, 0.3333, 0.0669], ["N", 0.3333, 0.6667, 0.0669], ["N", 0.3333, 0.1667, 0.0669], ["N", 0.5, 0.5, 0.0669], ["N", 0.6667, 0.8333, 0.0669], ["N", 0.5, 0.0, 0.0669], ["N", 0.6667, 0.3333, 0.0669], ["N", 0.8333, 0.6667, 0.0669], ["N", 0.8333, 0.1667, 0.0669], ["Ga", 0.0, 0.5, 0.1073], ["Ga", 0.1667, 0.8333, 0.1073], ["Ga", 0.0, 0.0, 0.1073], ["Ga", 0.1667, 0.3333, 0.1073], ["Ga", 0.3333, 0.6667, 0.1073], ["Ga", 0.3333, 0.1667, 0.1073], ["Ga", 0.5, 0.5, 0.1073], ["Ga", 0.6667, 0.8333, 0.1073], ["Ga", 0.5, 0.0, 0.1073], ["Ga", 0.6667, 0.3333, 0.1073], ["Ga", 0.8333, 0.6667, 0.1073], ["Ga", 0.8333, 0.1667, 0.1073], ["N", 0.1667, 0.6667, 0.1205], ["N", 0.3333, 1.0, 0.1205], ["N", 0.1667, 0.1667, 0.1205], ["N", 0.3333, 0.5, 0.1205], ["N", 0.5, 0.8333, 0.1205], ["N", 0.5, 0.3333, 0.1205], ["N", 0.6667, 0.6667, 0.1205], ["N", 0.8333, 1.0, 0.1205], ["N", 0.6667, 0.1667, 0.1205], ["N", 0.8333, 0.5, 0.1205], ["N", 0.0, 0.8333, 0.1205], ["N", 1.0, 0.3333, 0.1205], ["Ga", 0.1667, 0.6667, 0.1609], ["Ga", 0.3333, 1.0, 0.1609], ["Ga", 0.1667, 0.1667, 0.1609], ["Ga", 0.3333, 0.5, 0.1609], ["Ga", 0.5, 0.8333, 0.1609], ["Ga", 0.5, 0.3333, 0.1609], ["Ga", 0.6667, 0.6667, 0.1609], ["Ga", 0.8333, 1.0, 0.1609], ["Ga", 0.6667, 0.1667, 0.1609], ["Ga", 0.8333, 0.5, 0.1609], ["Ga", 0.0, 0.8333, 0.1609], ["Ga", 1.0, 0.3333, 0.1609], ["N", 0.0, 0.5, 0.1741], ["N", 0.1667, 0.8333, 0.1741], ["N", 0.0, 0.0, 0.1741], ["N", 0.1667, 0.3333, 0.1741], ["N", 0.3333, 0.6667, 0.1741], ["N", 0.3333, 0.1667, 0.1741], ["N", 0.5, 0.5, 0.1741], ["N", 0.6667, 0.8333, 0.1741], ["N", 0.5, 0.0, 0.1741], ["N", 0.6667, 0.3333, 0.1741], ["N", 0.8333, 0.6667, 0.1741], ["N", 0.8333, 0.1667, 0.1741], ["Ga", 0.0, 0.5, 0.2146], ["Ga", 0.1667, 0.8333, 0.2146], ["Ga", 0.0, 0.0, 0.2146], ["Ga", 0.1667, 0.3333, 0.2146], ["Ga", 0.3333, 0.6667, 0.2146], ["Ga", 0.3333, 0.1667, 0.2146], ["Ga", 0.5, 0.5, 0.2146], ["Ga", 0.6667, 0.8333, 0.2146], ["Ga", 0.5, 0.0, 0.2146], ["Ga", 0.6667, 0.3333, 0.2146], ["Ga", 0.8333, 0.6667, 0.2146], ["Ga", 0.8333, 0.1667, 0.2146], ["N", 0.1667, 0.6667, 0.2278], ["N", 0.3333, 1.0, 0.2278], ["N", 0.1667, 0.1667, 0.2278], ["N", 0.3333, 0.5, 0.2278], ["N", 0.5, 0.8333, 0.2278], ["N", 0.5, 0.3333, 0.2278], ["N", 0.6667, 0.6667, 0.2278], ["N", 0.8333, 1.0, 0.2278], ["N", 0.6667, 0.1667, 0.2278], ["N", 0.8333, 0.5, 0.2278], ["N", 0.0, 0.8333, 0.2278], ["N", 1.0, 0.3333, 0.2278], ["H", 0.3333, 1.0, 0.2488], ["H", 0.1667, 0.1667, 0.2488], ["H", 0.3333, 0.5, 0.2488], ["H", 0.5, 0.8333, 0.2488], ["H", 0.6667, 0.6667, 0.2488], ["H", 0.6667, 0.1667, 0.2488], ["H", 0.8333, 0.5, 0.2488], ["H", 0.0, 0.8333, 0.2488], ["H", 1.0, 0.3333, 0.2488], ["Sm", 0.0411, 0.423, 0.815], ["O", 0.6677, 0.3188, 0.6168], ["O", 0.5622, 0.2428, 0.9142], ["O", 0.9992, 0.0004, 0.6176], ["O", 0.6353, 0.7784, 0.802], ["Sm", 0.1808, 0.1718, 0.6394], ["Sm", 0.6377, 0.5772, 0.8219], ["O", 0.9815, 0.997, 0.9588], ["O", 0.9137, 0.3788, 0.6879], ["O", 0.4264, 0.0627, 0.6917], ["O", 0.8695, 0.9695, 0.7663], ["O", 0.166, 0.881, 0.8585], ["Sm", 0.7526, 0.2599, 0.9404], ["O", 0.6504, 0.5192, 0.7797], ["O", 0.6041, 0.16, 0.8625], ["Ta", 0.0482, 0.7889, 0.8285], ["Sm", 0.3755, 0.0313, 0.7768], ["O", 0.0279, 0.4231, 0.748], ["O", 0.2201, 0.5617, 0.7933], ["O", 0.7602, 0.6321, 0.6823], ["O", 0.2899, 0.5855, 0.9017], ["O", 0.6518, 0.3262, 0.6678], ["Ta", 0.5072, 0.3516, 0.9368], ["Ta", 0.6931, 0.7576, 0.6883], ["O", 0.3696, 0.9135, 0.8962], ["Sm", 0.1479, 0.6495, 0.6379], ["O", 0.8248, 0.9122, 0.6688], ["O", 0.1485, 0.0135, 0.6724], ["O", 0.2292, 0.1106, 0.7708], ["O", 0.2853, 0.3207, 0.6748], ["O", 0.071, 0.6307, 0.8367], ["Sm", 0.4959, 0.6411, 0.9319], ["Sm", 0.2889, 0.4003, 0.874], ["Sm", 0.2211, 0.1569, 0.7086], ["O", 0.1816, 0.8469, 0.9602], ["Sm", 0.1435, 0.6498, 0.7619], ["O", 0.9597, 0.4567, 0.961], ["Sm", 0.6959, 0.3935, 0.8825], ["O", 0.0818, 0.2733, 0.9097], ["O", 0.1481, 0.9359, 0.7283], ["Sm", 0.5991, 0.959, 0.8783], ["O", 0.0829, 0.2228, 0.7223], ["Sm", 0.9072, 0.5623, 0.707], ["O", 0.6142, 0.507, 0.9118], ["O", 0.6449, 0.7812, 0.7231], ["Sm", 0.4179, 0.7016, 0.8128], ["O", 0.4185, 0.8125, 0.8485], ["O", 0.3481, 0.3186, 0.9135], ["Sm", 0.6586, 0.1943, 0.7054], ["Sm", 0.4889, 0.1289, 0.6464], ["Sm", 0.3509, 0.5151, 0.6457], ["O", 0.6764, 0.0974, 0.6652], ["Sm", 0.832, 0.986, 0.8147], ["O", 0.4012, 0.09, 0.8188], ["Sm", 0.8328, 0.3061, 0.6448], ["O", 0.7291, 0.0971, 0.7348], ["O", 0.7108, 0.0726, 0.7956], ["O", 0.8397, 0.3966, 0.7954], ["O", 0.513, 0.9841, 0.6182], ["O", 0.3499, 0.1936, 0.9605], ["Sm", 0.0233, 0.9049, 0.7654], ["O", 0.1022, 0.3869, 0.8548], ["Sm", 0.6346, 0.907, 0.7602], ["Sm", 0.1253, 0.4682, 0.9357], ["Sm", 0.2224, 0.864, 0.6966], ["O", 0.6383, 0.7932, 0.9636], ["Sm", 0.7807, 0.9682, 0.9394], ["O", 0.4977, 0.4899, 0.9623], ["Ta", 0.7411, 0.4323, 0.7663], ["O", 0.8581, 0.7121, 0.8344], ["O", 0.1865, 0.3476, 0.6181], ["O", 0.2166, 0.5595, 0.6697], ["Sm", 0.6654, 0.4919, 0.6414], ["O", 0.0415, 0.7095, 0.6711], ["O", 0.8017, 0.0496, 0.855], ["O", 0.879, 0.3959, 0.9008], ["O", 0.1761, 0.3487, 0.9634], ["O", 0.7505, 0.1047, 0.9104], ["O", 0.8369, 0.1537, 0.964], ["O", 0.3492, 0.1646, 0.6186], ["O", 0.4294, 0.5336, 0.8375], ["Sm", 0.9202, 0.2388, 0.8812], ["O", 0.8272, 0.1422, 0.6173], ["Sm", 0.1629, 0.1802, 0.94], ["O", 0.9785, 0.4778, 0.6174], ["Sm", 0.6425, 0.2129, 0.8174], ["O", 0.0355, 0.9629, 0.814], ["O", 0.4051, 0.8446, 0.7692], ["Sm", 0.3616, 0.879, 0.9408], ["O", 0.6509, 0.4043, 0.8397], ["O", 0.5389, 0.0316, 0.9618], ["O", 0.3329, 0.6639, 0.617], ["O", 0.1295, 0.8106, 0.7911], ["O", 0.9143, 0.6168, 0.7528], ["Sm", 0.2012, 0.1791, 0.8118], ["Sm", 0.3706, 0.0822, 0.8644], ["O", 0.1457, 0.8293, 0.6187], ["Sm", 0.9774, 0.8356, 0.6462], ["O", 0.6478, 0.3543, 0.9638], ["Sm", 0.9355, 0.1972, 0.7566], ["O", 0.029, 0.2208, 0.8009], ["O", 0.6187, 0.8218, 0.9082], ["O", 0.581, 0.2389, 0.7729], ["O", 0.8242, 0.6678, 0.6182], ["O", 0.2754, 0.212, 0.855], ["O", 0.5514, 0.712, 0.6629], ["Sm", 0.6775, 0.9541, 0.6389], ["O", 0.7145, 0.392, 0.7273], ["Sm", 0.1149, 0.4297, 0.7059], ["Sm", 0.237, 0.7161, 0.8724], ["O", 0.151, 0.6602, 0.7174], ["O", 0.5049, 0.4963, 0.6179], ["O", 0.327, 0.6659, 0.958]]}, "structure_after_r2scan": {"lattice_angstrom": [[9.567, 5.524, 0.0], [-9.567, 5.524, 0.0], [0.0, 0.0, 48.418]], "sites_fractional": [["Ga", 0.9893, 0.4912, 0.5791], ["Ga", 0.1668, 0.8351, 0.5805], ["Ga", 0.0024, 0.0007, 0.5792], ["Ga", 0.169, 0.3436, 0.5807], ["Ga", 0.3406, 0.6708, 0.5801], ["Ga", 0.333, 0.1723, 0.5798], ["Ga", 0.5001, 0.4989, 0.5795], ["Ga", 0.6689, 0.8329, 0.57], ["Ga", 0.4963, 0.0059, 0.5788], ["Ga", 0.6649, 0.3325, 0.5788], ["Ga", 0.8387, 0.6702, 0.5796], ["Ga", 0.8286, 0.1597, 0.5799], ["N", 0.1661, 0.663, 0.5679], ["N", 0.3297, 0.0027, 0.566], ["N", 0.1664, 0.1735, 0.5668], ["N", 0.3371, 0.5045, 0.566], ["N", 0.5029, 0.8392, 0.5657], ["N", 0.5, 0.3346, 0.5655], ["N", 0.6686, 0.6655, 0.5656], ["N", 0.8363, 0.9999, 0.5649], ["N", 0.6669, 0.1667, 0.5656], ["N", 0.8303, 0.501, 0.5656], ["N", 0.0022, 0.8349, 0.5656], ["N", 0.996, 0.3279, 0.5666], ["Ga", 0.1661, 0.6661, 0.5269], ["Ga", 0.332, 0.0006, 0.5261], ["Ga", 0.1673, 0.1684, 0.5265], ["Ga", 0.3335, 0.5001, 0.5261], ["Ga", 0.4978, 0.8341, 0.5249], ["Ga", 0.4998, 0.3329, 0.5259], ["Ga", 0.667, 0.6635, 0.5249], ["Ga", 0.8366, 0.003, 0.5247], ["Ga", 0.6671, 0.1671, 0.5259], ["Ga", 0.8329, 0.4999, 0.5258], ["Ga", 0.0006, 0.8335, 0.526], ["Ga", 0.0, 0.3326, 0.5263], ["N", 0.0, 0.5, 0.5126], ["N", 0.1667, 0.8333, 0.5126], ["N", 0.0, 0.0, 0.5126], ["N", 0.1667, 0.3333, 0.5126], ["N", 0.3333, 0.6667, 0.5126], ["N", 0.3333, 0.1667, 0.5126], ["N", 0.5, 0.5, 0.5126], ["N", 0.6667, 0.8333, 0.5126], ["N", 0.5, 0.0, 0.5126], ["N", 0.6667, 0.3333, 0.5126], ["N", 0.8333, 0.6667, 0.5126], ["N", 0.8333, 0.1667, 0.5126], ["Ga", 0.0, 0.5, 0.4722], ["Ga", 0.1667, 0.8333, 0.4722], ["Ga", 0.0, 0.0, 0.4722], ["Ga", 0.1667, 0.3333, 0.4722], ["Ga", 0.3333, 0.6667, 0.4722], ["Ga", 0.3333, 0.1667, 0.4722], ["Ga", 0.5, 0.5, 0.4722], ["Ga", 0.6667, 0.8333, 0.4722], ["Ga", 0.5, 0.0, 0.4722], ["Ga", 0.6667, 0.3333, 0.4722], ["Ga", 0.8333, 0.6667, 0.4722], ["Ga", 0.8333, 0.1667, 0.4722], ["N", 0.1667, 0.6667, 0.459], ["N", 0.3333, 1.0, 0.459], ["N", 0.1667, 0.1667, 0.459], ["N", 0.3333, 0.5, 0.459], ["N", 0.5, 0.8333, 0.459], ["N", 0.5, 0.3333, 0.459], ["N", 0.6667, 0.6667, 0.459], ["N", 0.8333, 1.0, 0.459], ["N", 0.6667, 0.1667, 0.459], ["N", 0.8333, 0.5, 0.459], ["N", 0.0, 0.8333, 0.459], ["N", 1.0, 0.3333, 0.459], ["Ga", 0.1667, 0.6667, 0.4186], ["Ga", 0.3333, 1.0, 0.4186], ["Ga", 0.1667, 0.1667, 0.4186], ["Ga", 0.3333, 0.5, 0.4186], ["Ga", 0.5, 0.8333, 0.4186], ["Ga", 0.5, 0.3333, 0.4186], ["Ga", 0.6667, 0.6667, 0.4186], ["Ga", 0.8333, 1.0, 0.4186], ["Ga", 0.6667, 0.1667, 0.4186], ["Ga", 0.8333, 0.5, 0.4186], ["Ga", 0.0, 0.8333, 0.4186], ["Ga", 1.0, 0.3333, 0.4186], ["N", 0.0, 0.5, 0.4053], ["N", 0.1667, 0.8333, 0.4053], ["N", 0.0, 0.0, 0.4053], ["N", 0.1667, 0.3333, 0.4053], ["N", 0.3333, 0.6667, 0.4053], ["N", 0.3333, 0.1667, 0.4053], ["N", 0.5, 0.5, 0.4053], ["N", 0.6667, 0.8333, 0.4053], ["N", 0.5, 0.0, 0.4053], ["N", 0.6667, 0.3333, 0.4053], ["N", 0.8333, 0.6667, 0.4053], ["N", 0.8333, 0.1667, 0.4053], ["Ga", 0.0, 0.5, 0.3649], ["Ga", 0.1667, 0.8333, 0.3649], ["Ga", 0.0, 0.0, 0.3649], ["Ga", 0.1667, 0.3333, 0.3649], ["Ga", 0.3333, 0.6667, 0.3649], ["Ga", 0.3333, 0.1667, 0.3649], ["Ga", 0.5, 0.5, 0.3649], ["Ga", 0.6667, 0.8333, 0.3649], ["Ga", 0.5, 0.0, 0.3649], ["Ga", 0.6667, 0.3333, 0.3649], ["Ga", 0.8333, 0.6667, 0.3649], ["Ga", 0.8333, 0.1667, 0.3649], ["N", 0.1667, 0.6667, 0.3517], ["N", 0.3333, 1.0, 0.3517], ["N", 0.1667, 0.1667, 0.3517], ["N", 0.3333, 0.5, 0.3517], ["N", 0.5, 0.8333, 0.3517], ["N", 0.5, 0.3333, 0.3517], ["N", 0.6667, 0.6667, 0.3517], ["N", 0.8333, 1.0, 0.3517], ["N", 0.6667, 0.1667, 0.3517], ["N", 0.8333, 0.5, 0.3517], ["N", 0.0, 0.8333, 0.3517], ["N", 1.0, 0.3333, 0.3517], ["H", 0.3333, 1.0, 0.3306], ["H", 0.1667, 0.1667, 0.3306], ["H", 0.3333, 0.5, 0.3306], ["H", 0.5, 0.8333, 0.3306], ["H", 0.6667, 0.6667, 0.3306], ["H", 0.6667, 0.1667, 0.3306], ["H", 0.8333, 0.5, 0.3306], ["H", 0.0, 0.8333, 0.3306], ["H", 1.0, 0.3333, 0.3306], ["Ga", 0.9937, 0.4921, 0.999], ["Ga", 0.1673, 0.833, 0.9976], ["Ga", 0.9964, 0.996, 0.9984], ["Ga", 0.1673, 0.3342, 0.0008], ["Ga", 0.3292, 0.665, 0.9986], ["Ga", 0.3378, 0.1672, 0.9989], ["Ga", 0.4991, 0.4969, 0.0014], ["Ga", 0.6594, 0.8282, 0.0009], ["Ga", 0.507, 0.0057, 0.9994], ["Ga", 0.6636, 0.3352, 0.0018], ["Ga", 0.833, 0.6666, 0.0071], ["Ga", 0.8387, 0.1627, 0.0011], ["N", 0.161, 0.6626, 0.0121], ["N", 0.3355, 0.0004, 0.0124], ["N", 0.1664, 0.1632, 0.012], ["N", 0.3347, 0.5022, 0.0133], ["N", 0.4949, 0.8326, 0.0132], ["N", 0.4974, 0.3313, 0.0147], ["N", 0.6653, 0.6643, 0.0144], ["N", 0.8306, 0.9918, 0.0138], ["N", 0.6729, 0.1714, 0.0133], ["N", 0.8322, 0.4996, 0.014], ["N", 0.0018, 0.8334, 0.0129], ["N", 0.0011, 0.3313, 0.0143], ["Ga", 0.1661, 0.6663, 0.0525], ["Ga", 0.334, 0.0004, 0.0527], ["Ga", 0.167, 0.1663, 0.0527], ["Ga", 0.3331, 0.5008, 0.0534], ["Ga", 0.4984, 0.8333, 0.0533], ["Ga", 0.4989, 0.3325, 0.0542], ["Ga", 0.6651, 0.6666, 0.0547], ["Ga", 0.8334, 0.999, 0.0536], ["Ga", 0.6673, 0.1666, 0.0535], ["Ga", 0.8337, 0.4985, 0.0545], ["Ga", 0.0028, 0.8358, 0.0538], ["Ga", 0.0003, 0.3332, 0.0538], ["N", 0.0, 0.5, 0.0669], ["N", 0.1667, 0.8333, 0.0669], ["N", 0.0, 0.0, 0.0669], ["N", 0.1667, 0.3333, 0.0669], ["N", 0.3333, 0.6667, 0.0669], ["N", 0.3333, 0.1667, 0.0669], ["N", 0.5, 0.5, 0.0669], ["N", 0.6667, 0.8333, 0.0669], ["N", 0.5, 0.0, 0.0669], ["N", 0.6667, 0.3333, 0.0669], ["N", 0.8333, 0.6667, 0.0669], ["N", 0.8333, 0.1667, 0.0669], ["Ga", 0.0, 0.5, 0.1073], ["Ga", 0.1667, 0.8333, 0.1073], ["Ga", 0.0, 0.0, 0.1073], ["Ga", 0.1667, 0.3333, 0.1073], ["Ga", 0.3333, 0.6667, 0.1073], ["Ga", 0.3333, 0.1667, 0.1073], ["Ga", 0.5, 0.5, 0.1073], ["Ga", 0.6667, 0.8333, 0.1073], ["Ga", 0.5, 0.0, 0.1073], ["Ga", 0.6667, 0.3333, 0.1073], ["Ga", 0.8333, 0.6667, 0.1073], ["Ga", 0.8333, 0.1667, 0.1073], ["N", 0.1667, 0.6667, 0.1205], ["N", 0.3333, 1.0, 0.1205], ["N", 0.1667, 0.1667, 0.1205], ["N", 0.3333, 0.5, 0.1205], ["N", 0.5, 0.8333, 0.1205], ["N", 0.5, 0.3333, 0.1205], ["N", 0.6667, 0.6667, 0.1205], ["N", 0.8333, 1.0, 0.1205], ["N", 0.6667, 0.1667, 0.1205], ["N", 0.8333, 0.5, 0.1205], ["N", 0.0, 0.8333, 0.1205], ["N", 1.0, 0.3333, 0.1205], ["Ga", 0.1667, 0.6667, 0.1609], ["Ga", 0.3333, 1.0, 0.1609], ["Ga", 0.1667, 0.1667, 0.1609], ["Ga", 0.3333, 0.5, 0.1609], ["Ga", 0.5, 0.8333, 0.1609], ["Ga", 0.5, 0.3333, 0.1609], ["Ga", 0.6667, 0.6667, 0.1609], ["Ga", 0.8333, 1.0, 0.1609], ["Ga", 0.6667, 0.1667, 0.1609], ["Ga", 0.8333, 0.5, 0.1609], ["Ga", 0.0, 0.8333, 0.1609], ["Ga", 1.0, 0.3333, 0.1609], ["N", 0.0, 0.5, 0.1741], ["N", 0.1667, 0.8333, 0.1741], ["N", 0.0, 0.0, 0.1741], ["N", 0.1667, 0.3333, 0.1741], ["N", 0.3333, 0.6667, 0.1741], ["N", 0.3333, 0.1667, 0.1741], ["N", 0.5, 0.5, 0.1741], ["N", 0.6667, 0.8333, 0.1741], ["N", 0.5, 0.0, 0.1741], ["N", 0.6667, 0.3333, 0.1741], ["N", 0.8333, 0.6667, 0.1741], ["N", 0.8333, 0.1667, 0.1741], ["Ga", 0.0, 0.5, 0.2146], ["Ga", 0.1667, 0.8333, 0.2146], ["Ga", 0.0, 0.0, 0.2146], ["Ga", 0.1667, 0.3333, 0.2146], ["Ga", 0.3333, 0.6667, 0.2146], ["Ga", 0.3333, 0.1667, 0.2146], ["Ga", 0.5, 0.5, 0.2146], ["Ga", 0.6667, 0.8333, 0.2146], ["Ga", 0.5, 0.0, 0.2146], ["Ga", 0.6667, 0.3333, 0.2146], ["Ga", 0.8333, 0.6667, 0.2146], ["Ga", 0.8333, 0.1667, 0.2146], ["N", 0.1667, 0.6667, 0.2278], ["N", 0.3333, 1.0, 0.2278], ["N", 0.1667, 0.1667, 0.2278], ["N", 0.3333, 0.5, 0.2278], ["N", 0.5, 0.8333, 0.2278], ["N", 0.5, 0.3333, 0.2278], ["N", 0.6667, 0.6667, 0.2278], ["N", 0.8333, 1.0, 0.2278], ["N", 0.6667, 0.1667, 0.2278], ["N", 0.8333, 0.5, 0.2278], ["N", 0.0, 0.8333, 0.2278], ["N", 1.0, 0.3333, 0.2278], ["H", 0.3333, 1.0, 0.2488], ["H", 0.1667, 0.1667, 0.2488], ["H", 0.3333, 0.5, 0.2488], ["H", 0.5, 0.8333, 0.2488], ["H", 0.6667, 0.6667, 0.2488], ["H", 0.6667, 0.1667, 0.2488], ["H", 0.8333, 0.5, 0.2488], ["H", 0.0, 0.8333, 0.2488], ["H", 1.0, 0.3333, 0.2488], ["Sm", 0.0411, 0.4098, 0.8165], ["O", 0.654, 0.3197, 0.6165], ["O", 0.5268, 0.2251, 0.9108], ["O", 0.0013, 0.0008, 0.6164], ["O", 0.6395, 0.7662, 0.8009], ["Sm", 0.1555, 0.1853, 0.6407], ["Sm", 0.6479, 0.5713, 0.82], ["O", 0.991, 0.987, 0.9603], ["O", 0.955, 0.4023, 0.6795], ["O", 0.4142, 0.0776, 0.7068], ["O", 0.8802, 0.9693, 0.7658], ["O", 0.1703, 0.8783, 0.8563], ["Sm", 0.7413, 0.2319, 0.9421], ["O", 0.6419, 0.4859, 0.7791], ["O", 0.6238, 0.1529, 0.8606], ["Ta", 0.0702, 0.8089, 0.8235], ["Sm", 0.3898, 0.0266, 0.7708], ["O", 0.9716, 0.4156, 0.7393], ["O", 0.2111, 0.5132, 0.7877], ["O", 0.8041, 0.6608, 0.6797], ["O", 0.2857, 0.596, 0.9043], ["O", 0.642, 0.3196, 0.6689], ["Ta", 0.5214, 0.3591, 0.9372], ["Ta", 0.7379, 0.7839, 0.688], ["O", 0.3711, 0.9055, 0.8932], ["Sm", 0.1479, 0.6294, 0.6361], ["O", 0.8815, 0.9481, 0.6742], ["O", 0.2153, 0.0423, 0.6661], ["O", 0.243, 0.1045, 0.7609], ["O", 0.2638, 0.3397, 0.6772], ["O", 0.0926, 0.644, 0.8268], ["Sm", 0.4744, 0.6248, 0.9333], ["Sm", 0.2947, 0.402, 0.8737], ["Sm", 0.2313, 0.1408, 0.7114], ["O", 0.177, 0.847, 0.9604], ["Sm", 0.1331, 0.6348, 0.7649], ["O", 0.948, 0.4431, 0.9631], ["Sm", 0.709, 0.3829, 0.8836], ["O", 0.0879, 0.2555, 0.9066], ["O", 0.112, 0.8964, 0.7177], ["Sm", 0.595, 0.9277, 0.876], ["O", 0.1027, 0.2368, 0.7271], ["Sm", 0.9351, 0.5726, 0.7062], ["O", 0.6562, 0.5034, 0.9147], ["O", 0.676, 0.7702, 0.7234], ["Sm", 0.4114, 0.6802, 0.8081], ["O", 0.4115, 0.7766, 0.8471], ["O", 0.373, 0.3759, 0.917], ["Sm", 0.644, 0.1935, 0.7099], ["Sm", 0.4511, 0.1341, 0.6476], ["Sm", 0.3754, 0.5326, 0.6481], ["O", 0.6137, 0.059, 0.6672], ["Sm", 0.8566, 0.972, 0.8144], ["O", 0.4146, 0.1099, 0.8144], ["Sm", 0.8078, 0.2823, 0.6444], ["O", 0.7331, 0.0817, 0.7327], ["O", 0.7326, 0.073, 0.7953], ["O", 0.8565, 0.3954, 0.7916], ["O", 0.482, 0.0013, 0.6163], ["O", 0.3595, 0.1957, 0.9607], ["Sm", 0.0216, 0.8884, 0.759], ["O", 0.1118, 0.4267, 0.8593], ["Sm", 0.6452, 0.8914, 0.7589], ["Sm", 0.1049, 0.4529, 0.9337], ["Sm", 0.2637, 0.8453, 0.6949], ["O", 0.6328, 0.7949, 0.964], ["Sm", 0.791, 0.9447, 0.9368], ["O", 0.5122, 0.4922, 0.964], ["Ta", 0.7572, 0.4336, 0.7622], ["O", 0.8785, 0.7391, 0.8268], ["O", 0.1877, 0.3813, 0.6186], ["O", 0.2788, 0.6323, 0.6725], ["Sm", 0.6793, 0.5058, 0.6416], ["O", 0.0733, 0.7134, 0.6698], ["O", 0.8084, 0.0193, 0.8559], ["O", 0.8903, 0.3804, 0.9045], ["O", 0.1698, 0.3391, 0.963], ["O", 0.7442, 0.0833, 0.9097], ["O", 0.8424, 0.1356, 0.9641], ["O", 0.3344, 0.1951, 0.6173], ["O", 0.4168, 0.4933, 0.8313], ["Sm", 0.9171, 0.2188, 0.8794], ["O", 0.7939, 0.1087, 0.6168], ["Sm", 0.1699, 0.1716, 0.9395], ["O", 0.9563, 0.4596, 0.6163], ["Sm", 0.6566, 0.2118, 0.8145], ["O", 0.0787, 0.9839, 0.8111], ["O", 0.4064, 0.8222, 0.7701], ["Sm", 0.3553, 0.8693, 0.9392], ["O", 0.6876, 0.4127, 0.8398], ["O", 0.5353, 0.0278, 0.9619], ["O", 0.3751, 0.6974, 0.6175], ["O", 0.158, 0.832, 0.7866], ["O", 0.9188, 0.631, 0.7544], ["Sm", 0.2454, 0.2061, 0.8082], ["Sm", 0.3845, 0.0829, 0.8646], ["O", 0.1578, 0.8227, 0.6179], ["Sm", 0.0039, 0.8447, 0.6471], ["O", 0.647, 0.3458, 0.9641], ["Sm", 0.9329, 0.2026, 0.7575], ["O", 0.0425, 0.2138, 0.8042], ["O", 0.6225, 0.7912, 0.9061], ["O", 0.6102, 0.2289, 0.7641], ["O", 0.8439, 0.6764, 0.6173], ["O", 0.2764, 0.2076, 0.8555], ["O", 0.5937, 0.7247, 0.662], ["Sm", 0.606, 0.918, 0.6361], ["O", 0.7227, 0.4181, 0.7236], ["Sm", 0.139, 0.4338, 0.7045], ["Sm", 0.2201, 0.6951, 0.8698], ["O", 0.1746, 0.6594, 0.721], ["O", 0.5183, 0.5133, 0.6169], ["O", 0.3167, 0.6599, 0.9601]]}, "definitions": "The barrier for holes is the channel's valence edge less the insulator's, and that for electrons is the insulator's conduction edge less the channel's. By our own rule, the glass's valence edge passes over one filled level for every 20 anions, which in oxides usually puts it 0.2 to 0.7 eV under the highest, and with nitrogen can put it further. Its conduction edge passes over up to as many empty levels that are spread over fewer than ten atoms.", "run_times": ["r²SCAN and HSE06 on the channel's crystal in our DFT code (4 atoms): 11 s on 16 vCPUs (Intel Xeon).", "melt, quench and vibrations of the glass with PET-MAD, 6 runs (99 atoms): 918 to 1,088 s each on 4 vCPUs (Intel Xeon).", "r²SCAN relaxation of the glass in our DFT code, 6 runs (99 atoms): 231 to 822 s each on 16 vCPUs (AMD EPYC, Intel Xeon).", "levels of the glass in our DFT code, once with HSE06 and twice with dielectric-dependent PBE0, 6 runs (99 atoms): 225 to 542 s each on 16 vCPUs (AMD EPYC, Intel Xeon).", "melt and quench of the insulator on the channel with PET-MAD, 10 runs (281 atoms): 718 to 1,325 s each on 16 vCPUs (AMD EPYC, Intel Xeon).", "r²SCAN relaxation of the stack in our DFT code, 10 runs (371 atoms): 453 to 1,570 s each on 16 vCPUs (AMD EPYC, Intel Xeon)."]}